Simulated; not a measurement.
{"formula": "Li3CrNp2Se6", "space_group": "C2/m", "property": "band gap", "method": {"name": "HSE06, without phonons or spin–orbit coupling", "program": "dft", "known_error": "We have no test on such magnets, and in our tests on four magnetic dioxides of actinides HSE06 missed the measured gap by 0.3 eV on average."}, "notes": ["The least direct gap is taken within one spin.", "HSE06's band edges were sought on its k-mesh, at points where the ground state's bands lie at or near their edges, and where its own levels pointed to a narrower gap. So a place that symmetry doesn't fix is usually taken from those bands, and is only rough.", "HSE06 can open a false gap in a magnetic chalcogenide, pnictide or intermetallic compound of V, Cr, Fe, Co or Ni that is really a metal, or make a real gap far too wide: in one of our tests three times the measured one.", "HSE06 with spin–orbit coupling isn't set up here for magnets.", "Spin–orbit coupling, which is left out, splits a partly filled f shell, and may change this gap markedly.", "Coordinates of k are in the reciprocal axes of the conventional cell.", "The remaining notes are on the crystal's structure and ground state.", "A partly filled 5f shell has several states in r²SCAN, and a calculation can end in one that is up to 0.1 eV per atom above the lowest, with another gap and another ranking of the magnetic orders.", "The ground state's moments on neptunium are the spins alone, without the orbital moments that spin–orbit coupling brings. The real moments on neptunium, and their order, may be quite different, or they may vanish.", "r²SCAN puts the filled 5f levels of neptunium too high and the empty ones too low, so the real gap may be much wider than r²SCAN's.", "r²SCAN can choose the wrong magnetic order, or give one to a crystal that really has none."], "caution": "The crystal's structure or ground state is in some doubt; see the notes after the results.", "values": {"band_gap_eV": 0.84, "gap_type": "indirect", "valence_top_at": "Γ", "conduction_bottom_at": "near k = (0.72, 0.01, −0.29)", "least_direct_gap_eV": 1.15, "least_direct_gap_at": "near k = (0.26, 0, −0.24)", "band_gap_with_spin_orbit_eV": null}, "structure": {"cell": {"a": 7.038, "b": 12.084, "c": 6.82, "beta": 109.13}, "sites": [["Li", "2a", 0, 0, 0], ["Li", "4g", 0, 0.3534, 0], ["Cr", "2d", 0, 0.5, 0.5], ["Np", "4h", 0, 0.1717, 0.5], ["Se", "4i", 0.2735, 0, 0.737], ["Se", "8j", 0.2345, 0.3492, 0.7497]], "relaxed_in": "r²SCAN", "starting_structure": "a calculated one from the Alexandria database"}, "ground_state": {"method": "r²SCAN", "program": "dft", "energy_above_hull_meV_per_atom": 51, "band_gap_eV": 0.2, "band_gap_with_spin_orbit_eV": 0.0, "magnetic_order": "ferromagnetic", "kind_of_order_is_decided_in_this_method": false}, "notes_on_the_results": {"notes": ["Both edges belong to the majority spin.", "The remaining notes are on the crystal's structure and ground state.", "The gap depends on the magnetic order: on the k-points of the final runs in r²SCAN, an order with opposed spins at +10.3 meV per Cr or Np atom has a gap about 0.3 eV wider than the given order's."]}, "run_times": {"this_property": ["HSE06 single point with band energies, 2 runs (12 atoms, 3×3×3 k-mesh, bands at 12 k-points, spin-polarised): 8.1 to 17 min each on 16 vCPUs (Intel Xeon).", "PBEsol+U single point, 6 runs (12 atoms, 18 k-points, spin-polarised): 22 s to 8.7 min each on 4 vCPUs (Intel Xeon), summing to 12 min.", "PBEsol+U search for the lowest filling of the orbitals (12 atoms, 18 k-points, spin-polarised, light settings): 14 min on 4 vCPUs (Intel Xeon).", "Together these used 8.4 vCPU-hours."]}}